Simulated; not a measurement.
{"formula": "BaHo2O4", "space_group": "Pnma", "property": "lattice thermal conductivity", "of": {"temperature_K": 300}, "method": {"name": "the phonons' Boltzmann equation with three-phonon, four-phonon and isotope scattering, and wave-like tunnelling between branches, on forces from r²SCAN", "program": "Our DFT code, phono3py 4.13 and FourPhonon 1.3, with our own scripts for the force constants", "known_error": "In our test of r²SCAN near 300 K on 44 crystals that are bonded in three dimensions, it lay typically 13% above single crystals' measured values and 50% above polycrystals', and one in ten was off by a factor of 2."}, "notes": ["The crystal is taken as perfectly ordered, and any mixing of its elements on one kind of site, as in a solid solution, would usually lower the conductivity, and greatly if their masses differ widely.", "The conductivity is a mean over directions, for the perfect lattice as it is at 0 K, whether or not that survives to this temperature.", "The force constants were fitted to the forces in 50 randomly displaced supercells, with Born charges found by perturbation theory in our DFT code with r²SCAN.", "The strongest bonds set the cubic forces' share, which says little of a loosely held atom.", "The carriers' medians are weighted by the heat that each mode carries, and that of the free path needn't be the product of the other two. These medians follow whichever modes still carry the heat, so more scattering can raise them.", "The carriers' speed along a direction is only its part that way, and the figures that name no direction are of the mean.", "Branches are counted from the lowest at each wavevector.", "The phonons' mesh has 195 wavevectors, and a listed mode's share of the heat is that of all its equivalent wavevectors together. The modes nearest Γ also stand for the longer waves that the mesh misses, so their shares, and those of the lowest frequencies, depend on the mesh.", "Tunnelling between branches is in the conductivity, and is left out of the shares of the heat and of the medians.", "The 4f levels of Ho, which scatter phonons and hold heat in a real crystal, are left out.", "An element's sites are numbered in the order in which the structure lists them.", "Wavevectors q are in the reciprocal axes of the conventional cell.", "Our tests of these vibrations against measurement had no crystal with a partly filled 4f shell in the core.", "The remaining notes are on the crystal's structure and ground state.", "Ho is calculated as trivalent, with its 4f electrons held in the core, so their moment and levels are left out. Its PAW file is pslibrary's, regenerated with an added f projector that was set by agreement with VASP.", "The gap in r²SCAN is usually too narrow, but the 4f levels that are left out, above all Pr's and Tb's, can really lie inside a wide gap, and make the real one narrower still."], "caution": "The crystal's structure or ground state is in some doubt; see the notes after the results.", "structure": {"cell": {"a": 10.371, "b": 3.432, "c": 12.053}, "sites": [["Ba", "4c", 0.2469, 0.25, 0.1492], ["Ho", "4c", 0.0736, 0.25, 0.3891], ["Ho", "4c", 0.0779, 0.25, 0.8913], ["O", "4c", 0.0701, 0.25, 0.5742], ["O", "4c", 0.2905, 0.25, 0.8423], ["O", "4c", 0.385, 0.25, 0.518], ["O", "4c", 0.4813, 0.25, 0.2828]], "relaxed_in": "r²SCAN", "starting_structure": "a calculated one from the Materials Project"}, "values": {"conductivity_W_per_m_K": 6.2, "conductivity_by_axis_W_per_m_K": {"a": 4.7, "b": 9.9, "c": 4.2}, "isotopically_pure_conductivity_W_per_m_K": 6.3, "conductivity_in_100_nm_grains_W_per_m_K": 4.2, "conductivity_by_axis_within_one_100_nm_grain_W_per_m_K": {"a": 2.9, "b": 7.1, "c": 2.5}, "frequency_below_which_heat_is_carried_in_100_nm_grains_cm-1": {"50%": 82, "90%": 147}, "percent_of_heat_by_the_lowest_three_branches_in_100_nm_grains": 32, "lattice_thermal_diffusivity_mm2_per_s": 2.7, "isochoric_heat_capacity_MJ_per_m3_K": 2.3, "heat_carriers": {"median_free_path_nm": 40, "median_speed_km_per_s": 2.5, "median_lifetime_ps": 14, "percent_of_heat_capacity_that_carries_half_the_heat": 1.0}, "heat_carriers_along_the_best_direction": {"median_speed_km_per_s": 2.0, "median_lifetime_ps": 7.5, "percent_of_heat_capacity_that_carries_half_the_heat": 1.7}, "heat_carriers_along_the_worst_direction": {"median_speed_km_per_s": 2.1, "median_lifetime_ps": 25, "percent_of_heat_capacity_that_carries_half_the_heat": 0.21}, "frequency_below_which_heat_is_carried_cm-1": {"50%": 58, "90%": 134}, "percent_of_heat_by_frequency_cm-1": {"0 to 40": 26, "40 to 60": 25, "60 to 80": 13, "80 to 100": 10, "100 to 120": 10, "120 to 140": 8, "140 to 160": 3, "160 to 180": 1, "over 180": 4}, "percent_of_heat_by_branch": {"1": 16, "2": 20, "3": 12, "4": 5, "5": 6, "6": 2, "7 to 84": 40}, "modes_that_carry_the_most_heat": [{"branch": 3, "at": "q = (0, 1/13, 0)", "equivalent_wavevectors": 2, "frequency_cm-1": 43, "speed_km_per_s": 5.6, "lifetime_ps": 47, "percent_of_heat": 4.3}, {"branch": 3, "at": "q = (1/5, 1/13, 0)", "equivalent_wavevectors": 4, "frequency_cm-1": 50, "speed_km_per_s": 5.0, "lifetime_ps": 24, "percent_of_heat": 3.0}, {"branch": 2, "at": "q = (1/5, 1/13, 1/3)", "equivalent_wavevectors": 8, "frequency_cm-1": 41, "speed_km_per_s": 2.9, "lifetime_ps": 32, "percent_of_heat": 2.6}, {"branch": 3, "at": "q = (1/5, 0, 0)", "equivalent_wavevectors": 2, "frequency_cm-1": 31, "speed_km_per_s": 4.8, "lifetime_ps": 42, "percent_of_heat": 2.3}, {"branch": 2, "at": "q = (1/5, 1/13, 0)", "equivalent_wavevectors": 4, "frequency_cm-1": 30, "speed_km_per_s": 3.0, "lifetime_ps": 49, "percent_of_heat": 2.2}, {"branch": 2, "at": "q = (0, 1/13, 1/3)", "equivalent_wavevectors": 4, "frequency_cm-1": 35, "speed_km_per_s": 2.8, "lifetime_ps": 46, "percent_of_heat": 2.1}, {"branch": 5, "at": "q = (0, 1/13, 1/3)", "equivalent_wavevectors": 4, "frequency_cm-1": 60, "speed_km_per_s": 4.3, "lifetime_ps": 17, "percent_of_heat": 1.9}, {"branch": 2, "at": "q = (0, 0, 1/3)", "equivalent_wavevectors": 2, "frequency_cm-1": 26, "speed_km_per_s": 2.7, "lifetime_ps": 65, "percent_of_heat": 1.9}], "heat_capacity_weighted_anharmonic_linewidth_percent_of_frequency": 2.2, "cubic_forces_at_classical_thermal_displacements_percent_of_harmonic": 15, "four_phonon_percent_of_heat_carrying_phonons_scattering": 5, "tunnelling_percent_of_conductivity": 6}, "ground_state": {"method": "r²SCAN", "program": "our DFT code", "energy_above_hull_meV_per_atom": 0, "magnetic_order_without_4f_moments": "none"}, "notes_on_the_results": {"notes": ["The conductivity would be 5% higher without four-phonon scattering, and unchanged in the relaxation-time approximation.", "Our own correction for the longest sound waves, which phono3py's mesh samples poorly, gives 14% of the conductivity.", "The grains' walls are taken to scatter every phonon. The conductivity in grains includes 0.39 W/(m K) of tunnelling, which was calculated again with the walls' scattering added to the modes' widths. The values by axis within one grain include tunnelling.", "Tunnelling isn't calculated again for the mean values without four-phonon scattering and with one isotope of each element, but is held at 0.39 W/(m K).", "By the fitted force constants, the lowest optical mode at Γ is 51 cm⁻¹, moving the atoms mostly along b, with 58% of its kinetic energy on Ho (56% on Ho1) and 36% on Ba; and the lowest mode of the waves that double the cell, at q = (0, 0, 1/2), is 36 cm⁻¹, moving the atoms mostly along b, with 60% of its kinetic energy on Ho (35% on Ho1 and 25% on Ho2) and 31% on Ba. Under 40 cm⁻¹ the fit can be off by tens of cm⁻¹, and can hide a weak instability. A mode can be low because its atoms are heavy, so these shares needn't show which atom is held most loosely.", "A separate calculation of its harmonic spectrum, by frozen waves, found no imaginary mode at its own wavevectors.", "The remaining notes are on the crystal's structure and ground state.", "Learned potentials relaxed some other structures of this formula and put them higher, and DFT didn't calculate them, so one may still be lower."]}, "run_times": {"this_property": ["Drawing of randomly displaced supercells: 2 s on 4 vCPUs (Intel Xeon).", "Our DFT code, r²SCAN single point, 54 runs: from 10 s (112 atoms, 2 k-points) to 32 s (140 atoms, 4 k-points) on 16 vCPUs (AMD EPYC), summing to 16 min.", "Our DFT code, r²SCAN DFPT permittivity and Born charges with their ground state (28 atoms, 24 k-points, 24-point k-mesh for the field's response in a reduced basis): 2.7 min on 16 vCPUs (AMD EPYC).", "phono3py and FourPhonon, phonon Boltzmann transport with three-phonon scattering and randomly sampled four-phonon processes, after a fit of force constants to given forces (28 atoms, 195 three-phonon q-points): 5.9 min on 16 vCPUs (AMD EPYC).", "Together these used 6.5 vCPU-hours."]}}